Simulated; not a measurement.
{"formula": "Mo5CrGa2", "space_group": "P-4m2", "property": "relaxed structure and formation energy", "method": {"name": "r²SCAN", "program": "dft", "known_error": "On magnetic metals in our tests, it missed measured formation enthalpies by 0.08 eV per atom and volumes by 2% on average. Its competing phases and elements may have used any of our builds. Put on one zero, their energies agreed within 0.13 meV per atom in nine of ten, but about one magnetic run in fifty ended in another state."}, "notes": ["A learned potential took the relaxation's first steps, and DFT finished it. No distortion of lower symmetry was looked for, except any that an order of spins or orbitals brings, so the crystal may be unstable against one.", "The hull is built from a list of measured and predicted phases of these elements, in the same method. Most of those were relaxed by a learned potential and then loosely by DFT, which in a few left the potential's cell as it was.", "In our tests the cohesive energies of 22 transition metals missed by 0.4 eV per atom on average, and a compound carries its elements' errors in proportion.", "The states at the Fermi level are averaged over about 0.1 eV.", "A label such as Mo1 counts that element's sites, in the structure's order.", "The formation energy is relative to bcc Mo, antiferromagnetic bcc Cr and α-Ga.", "Our list of phases has no other structure of this formula, so none was compared.", "r²SCAN puts the magnetic metals Cr, Fe and Co too low in energy beside many of their compounds, so one that has been made can seem unstable, most of all where that element is among its competing phases. In our tests, the formation energies of CoSb, Co₂P, Zr₂Co, HfCo₂, FeGe, FeSi and Cr₃Si lay about 0.1 to 0.2 eV per atom above measured ones, but those of Pt's alloys with Cr or Fe (CrPt₃, FePt, FePt₃ and Fe₃Pt) lay about as far below.", "r²SCAN can give a metal moments that are too large, or that the real one lacks, and can choose the wrong order."], "structure": {"cell": {"a": 4.918, "c": 4.862}, "sites": [["Mo", "1a", 0, 0, 0], ["Mo", "4k", 0.2487, 0.5, 0.2462], ["Cr", "1d", 0, 0, 0.5], ["Ga", "2g", 0, 0.5, 0.7414]], "relaxed_in": "r²SCAN", "before_relaxation": {"source": "a calculated one from the Open Quantum Materials Database", "space_group": "P-4m2", "cell": {"a": 4.942, "c": 4.866}, "sites": [["Mo", "1a", 0, 0, 0], ["Mo", "4k", 0.2494, 0.5, 0.2487], ["Cr", "1d", 0, 0, 0.5], ["Ga", "2g", 0, 0.5, 0.7435]]}}, "values": {"formation_energy_eV_per_atom": -0.109, "energy_above_hull_meV_per_atom": 59, "cohesive_energy_eV_per_atom": 4.77, "band_gap_eV": 0.0, "states_at_fermi_level_per_eV_per_atom": 0.45, "unenhanced_sommerfeld_coefficient_mJ_per_K2_per_mol_of_atoms": 1.07, "density_g_per_cm3": 9.48, "volume_Å3_per_atom": 14.7, "magnetic_order": "ferromagnetic", "kind_of_order_is_decided_in_this_method": true, "net_moment_μB_per_formula_unit": 0.81, "dimensions_of_bonding": 3, "is_polar": false, "nearest_neighbours_Å": {"Mo–Cr": 2.43, "Mo–Mo": 2.45, "Mo–Ga": 2.7}, "neighbours": {"Mo1": "2 Cr at 2.43 Å (180° apart), 4 Ga at 2.76 Å and 8 Mo at 3.00 Å", "Mo2": "8 Mo (2 at 2.45 to 2.47 and 6 at 2.96 to 3.02 Å), 4 Ga (1 at 2.70, 1 at 2.74 and 2 at 2.75 Å) and 2 Cr at 3.01 Å", "Cr": "10 Mo (2 at 2.43 and 8 at 3.01 Å, the nearest two 180° apart) and 4 Ga at 2.72 Å", "Ga": "10 Mo at 2.70 to 2.76 Å and 2 Cr at 2.72 Å [icosahedron]"}, "lowest_mixture_of_other_formulas": [{"formula": "Mo3Ga", "space_group": "Pm-3n", "share_of_atoms": 0.833, "formation_energy_eV_per_atom": -0.187, "structure_is_from": "the Materials Project"}, {"formula": "Cr4Ga", "space_group": "I4/m", "share_of_atoms": 0.139, "formation_energy_eV_per_atom": -0.062, "structure_is_from": "Alexandria"}, {"formula": "CrGa", "space_group": "P4/mmm", "share_of_atoms": 0.028, "formation_energy_eV_per_atom": -0.126, "structure_is_by_analogy": true}], "energy_above_that_mixture_meV_per_atom": 59}, "run_times": {"relaxation_and_ground_state": ["The learned potential PET-OMat, first guess at the structure, which DFT may not use (8 atoms): 12 s on 4 vCPUs (AMD EPYC).", "r²SCAN single point, 5 runs (8 atoms, spin-polarised): from 28 s (5×5×5 k-mesh) to 76 s (384 k-points, light settings) on 4 vCPUs (AMD EPYC), summing to 4.8 min.", "r²SCAN relaxation, 2 runs (spin-polarised): 14 s (8 atoms, 320 k-points, 5 steps) and 65 s (32 atoms, 80 k-points, 4 steps) on 16 vCPUs (AMD EPYC).", "r²SCAN single point, 10 runs: from 7 s (8 atoms, 360 k-points, light settings) to 73 s (16 atoms, 192 k-points, spin-polarised, light settings) on 4 vCPUs (AMD EPYC), summing to 6.3 min.", "r²SCAN single point, 7 runs (spin-polarised): from 14 s (16 atoms, 192 k-points, light settings) to 1.8 min (32 atoms, 192 k-points) on 16 vCPUs (AMD EPYC), summing to 4.3 min.", "r²SCAN single point with band energies (8 atoms, 768 k-points, bands at 193 k-points, spin-polarised): 25 s on 16 vCPUs (AMD EPYC).", "Together these used 2.4 vCPU-hours."]}}